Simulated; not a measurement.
{"formula": "Ca2Au4Zn3Sn", "space_group": "P-4m2", "property": "plasma frequency and Fermi velocity", "method": {"name": "r²SCAN", "program": "The DFT code and BoltzTraP2 26.3.1", "known_error": "In our tests on 28 metals, its plasma frequencies missed the measured ones by 13% in the median and were mostly too high, most of all in the magnets Fe and FeSn, at 1.7 and 2.6 times the measured."}, "notes": ["BoltzTraP2 interpolated the bands from 1632 irreducible k-points. The sums over the Fermi surface are at 300 K, without spin–orbit coupling. The plasma frequency is Drude's, unscreened. All electrons are taken to have one mean free path λ, which isn't calculated. Correlations that make electrons heavier are left out."], "structure": {"cell": {"a": 4.359, "c": 11.009}, "sites": [["Ca", "2g", 0, 0.5, 0.2425], ["Au", "1a", 0, 0, 0], ["Au", "1b", 0.5, 0.5, 0], ["Au", "2g", 0, 0.5, 0.6492], ["Zn", "1c", 0.5, 0.5, 0.5], ["Zn", "2g", 0, 0.5, 0.8746], ["Sn", "1d", 0, 0, 0.5]], "relaxed_in": "r²SCAN", "starting_structure": "a calculated one from the Alexandria database"}, "values": {"plasma_frequency_eV": 4.87, "rms_fermi_velocity_1e5_m_per_s": 6.82, "resistivity_times_mean_free_path_1e-16_ohm_m2": 15.6, "lowest_plasma_frequency_eV": 3.77, "highest_plasma_frequency_eV": 5.33, "resistivity_times_mean_free_path_along_best_axis_1e-16_ohm_m2": 12.8, "resistivity_times_mean_free_path_along_worst_axis_1e-16_ohm_m2": 27.8}, "ground_state": {"method": "r²SCAN", "program": "dft", "energy_above_hull_meV_per_atom": 49, "magnetic_order": "none"}, "notes_on_the_results": {"notes": ["The plasma frequency is 5.33 eV in the ab plane and 3.77 along c, with a root mean square of 4.87. On their own k-mesh, these sums have 0.41 states per eV and atom at the Fermi level.", "The resistivity times λ is 12.8 × 10⁻¹⁶ Ω m² in the ab plane and 27.8 along c, with a harmonic mean of 15.6."]}, "run_times": {"this_property": ["r²SCAN single point with band energies (10 atoms, 256 k-points, bands at 50 k-points): 38 s on 4 vCPUs (AMD EPYC).", "r²SCAN single point with band energies, 9 runs (10 atoms, 256 k-points): from 14 s (bands at 252 k-points) to 36 s (bands at 320 k-points) on 16 vCPUs (AMD EPYC), summing to 4.4 min.", "BoltzTraP2, band interpolation and Boltzmann transport, 5 runs (10 atoms): from 7 s (8 bands, 50 irreducible k-points) to 32 s (10 bands, 1,632 irreducible k-points) on 4 vCPUs, summing to 93 s.", "Together these used 79 vCPU-minutes."]}}